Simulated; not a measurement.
{"formula": "AlPS4", "space_group": "P-42c", "property": "quasiparticle band gap", "method": {"name": "G₀W₀ from r²SCAN, without phonons or spin–orbit coupling", "program": "dft", "known_error": "In our tests on 44 semiconductors without heavy atoms, none an oxide, G₀W₀ from r²SCAN missed the measured band gap by 0.15 eV on average, and was more often too wide."}, "notes": ["Excitons absorb light below this gap: by some tens of meV in a covalent semiconductor, by up to several tenths of an eV in an oxide, and by 1 to 4 eV where molecular ions or separate groups, such as NO₂⁻ or VO₄³⁻, hold them.", "The DFT code gives the quasiparticle levels, and our own scripts extrapolate them in plane waves and k-points and interpolate them onto a denser mesh of k-points."], "values": {"band_gap_eV": 4.7, "gap_type": "indirect", "valence_top_at": "M", "conduction_bottom_at": "Γ", "least_direct_gap_eV": 5.07, "least_direct_gap_at": "Γ", "numerical_error_eV": 0.06, "quasiparticle_weight_at_valence_top": 0.78, "quasiparticle_weight_at_conduction_bottom": 0.8, "gap_between_the_same_states_in_r²SCAN_eV": 2.96, "gap_between_the_same_states_with_bare_exchange_eV": 10.3}, "structure": {"cell": {"a": 5.678, "c": 8.967}, "sites": [["Al", "2a", 0, 0, 0.25], ["P", "2b", 0.5, 0, 0.25], ["S", "8n", 0.2042, 0.2764, 0.6235]], "relaxed_in": "r²SCAN+rVV10", "starting_structure": "a calculated one from the Materials Project"}, "ground_state": {"method": "r²SCAN+rVV10", "program": "dft", "energy_above_hull_meV_per_atom": 0, "band_gap_eV": 2.93, "magnetic_order": "none"}, "notes_on_the_results": {"notes": ["G₀W₀ starts from r²SCAN without rVV10, whose gap on this structure is 2.96 eV.", "On 18 k-points, with the screening and the empty bands cut off at 100 eV, G₀W₀'s gap is an unconverged 4.59 eV. Extrapolating the mesh, from 8 and 18 points, changes that by +0.03 eV. Extrapolating the basis, by runs with harder PAW files and cutoffs of up to 260 eV on a coarser mesh, and by a remainder that is fitted to higher cutoffs in small cells, changes it by +0.08 eV. An edge lies between the mesh's points, where the correction is interpolated. The numerical error is about ±0.06 eV, mostly from the basis."]}, "run_times": {"this_property": ["G₀W₀@r²SCAN quasiparticle energies with their ground state, 5 runs (12 atoms): from 9 s (2 k-points, 688 bands, 100 eV screening cutoff) to 44 s (18 k-points, 688 bands, 100 eV screening cutoff) on 4 vCPUs (AMD EPYC), summing to 2.2 min.", "G₀W₀@r²SCAN quasiparticle energies with their ground state (12 atoms, 2 k-points, 2,792 bands, 260 eV screening cutoff): 39 s on 16 vCPUs (AMD EPYC).", "r²SCAN+rVV10 single point with band energies (12 atoms, 36 k-points, bands at 5 k-points): 8 s on 4 vCPUs (AMD EPYC).", "Together these used 20 vCPU-minutes."]}}